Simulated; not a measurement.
{"formula": "AgNi2VSe4", "space_group": "P-42m", "property": "Bader charges", "method": {"name": "r²SCAN, with Bader's analysis of the density", "program": "our DFT code", "known_error": "In our tests on over 100 crystals, our DFT code's and VASP's mean charges of an element differed by 0.01 e in the median, and by about 0.3 e at most, in perchlorates, where our DFT code's match a calculation with all the electrons."}, "notes": ["A Bader charge is not an oxidation state: in a salt it's usually smaller, and in an alloy it also counts how the atoms share the space.", "Our own script averages the atoms' charges, and gives any maximum of the density on a bond between two like atoms of a non-metal or metalloid to those atoms.", "Electrons between the atoms, as in an electride, count as an atom's unless the density has a maximum there.", "The remaining notes are on the crystal's structure and ground state.", "Without a U, r²SCAN can turn an insulating sulfide or selenide with moments into a metal, as r²SCAN did GaV₄S₈ in our tests, though most such metals had no gap in HSE06 either.", "r²SCAN can give a metal moments that are too large, or that the real one lacks, and can choose the wrong order."], "structure": {"cell": {"a": 5.559, "c": 5.961}, "sites": [["Ag", "1a", 0, 0, 0], ["Ni", "2f", 0.5, 0, 0.5], ["V", "1c", 0, 0, 0.5], ["Se", "4n", 0.2532, 0.2532, 0.289]], "relaxed_in": "r²SCAN", "starting_structure": "a calculated one from the Open Quantum Materials Database"}, "values": {"mean_charges_e": {"Ag": 0.31, "Ni": 0.37, "V": 1.32, "Se": -0.59}, "mean_basin_volumes_Å3": {"Ag": 23.2, "Ni": 14.1, "V": 10.3, "Se": 30.6}}, "ground_state": {"method": "r²SCAN", "program": "our DFT code", "energy_above_hull_meV_per_atom": 32, "magnetic_order": "antiferromagnetic"}, "run_times": {"this_property": ["Our DFT code, r²SCAN single point with Bader charges (16 atoms, 294 k-points, spin-polarised): 72 s on 16 vCPUs (AMD EPYC)."]}}